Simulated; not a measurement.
{"formula": "LaYSc2", "space_group": "Amm2", "property": "magnetic ground state among collinear orders", "method": {"name": "r²SCAN", "program": "dft", "known_error": "On metals with no moment on V to Ni or in an f shell in our tests, it told rightly whether a magnet has a net moment or is an antiferromagnet in 4 of 7, gave moments to 7 of 18 that have no magnetic order, and made weak magnets' moments several times too large. Its competing phases and elements may have used any of our builds. Put on one zero, their energies agreed within 0.13 meV per atom in nine of ten, but about one magnetic run in fifty ended in another state."}, "notes": ["The moments are spins alone, and a site's is that within a sphere whose radius is about 0.4 of its atom's shortest bond.", "A label such as Sc1 counts that element's sites, in the structure's order.", "r²SCAN can give a metal moments that are too large, or that the real one lacks, and can choose the wrong order."], "caution": "Some of these results are doubtful; see the notes after them.", "structure": {"cell": {"a": 5.414, "b": 3.461, "c": 13.033}, "sites": [["La", "2a", 0, 0, 0], ["Y", "2b", 0.5, 0, 0.3338], ["Sc", "2a", 0, 0, 0.732], ["Sc", "2b", 0.5, 0, 0.6079]], "relaxed_in": "r²SCAN", "starting_structure": "a calculated one from the Alexandria database"}, "values": {"magnetic_order": "antiferromagnetic", "kind_of_order_is_decided_in_this_method": true, "net_moment_μB_per_formula_unit": 0.0, "site_moments_μB": {"La": [0.03, -0.03], "Sc1": [0.27, -0.27], "Sc2": [0.34, -0.34]}, "list_of_orders": [{"order": "the ground state's order (spins opposed in half of the Sc1–Sc2 pairs at 3.13 Å, none of the Sc1–Sc1 pairs at 3.44 Å, none of the Sc2–Sc2 pairs at 3.44 Å and all of the Sc1–Sc1 pairs at 6.74 Å)", "energy_meV_per_magnetic_atom": -19.2}, {"order": "spins opposed in half of the Sc1–Sc2 pairs at 3.13 Å, none of the Sc1–Sc1 pairs at 3.44 Å, none of the Sc2–Sc2 pairs at 3.44 Å and none of the Sc1–Sc1 pairs at 6.74 Å", "energy_meV_per_magnetic_atom": -15.1}, {"order": "spins opposed in all of the Sc2–Sc2 pairs at 3.44 Å (0.4 μB on only half of the Sc)", "energy_meV_per_magnetic_atom": -13.6}, {"order": "parallel spins", "energy_meV_per_magnetic_atom": 0}]}, "ground_state": {"method": "r²SCAN", "program": "dft", "energy_above_hull_meV_per_atom": 71}, "notes_on_the_results": {"notes": ["By their coarse meshes of k-points, the list's energies can be several meV off.", "Spins are opposed in half of the Sc1–Sc2 pairs at 3.15 Å and in none of the Sc1–Sc1 pairs at 3.46 Å. The spins form (102) layers 1.1 to 3.1 Å apart, two up and two down.", "This is the lowest state found from ten collinear starts. The list's distances and energies, per Sc, are from rougher runs with fewer k-points, on the structure relaxed from parallel spins. With the two compared states relaxed and with the full k-points, this state lies 23 meV per Sc below parallel spins. The list leaves out further states, from −10.1 up.", "In its magnetic order, a distortion strains the crystal by up to 0.3% and shifts atoms by up to 0.01 Å, which is averaged out in the structure that is given."]}}